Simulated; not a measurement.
{"formula": "Sc6SnAs2Te3", "space_group": "C2/m", "property": "plasma frequency and Fermi velocity", "method": {"name": "r²SCAN", "program": "The DFT code and BoltzTraP2 26.3.1", "known_error": "In our tests on 28 metals, its plasma frequencies missed the measured ones by 13% in the median and were mostly too high, most of all in the magnets Fe and FeSn, at 1.7 and 2.6 times the measured."}, "notes": ["BoltzTraP2 interpolated the bands from 557 irreducible k-points. The sums over the Fermi surface are at 300 K, without spin–orbit coupling. The plasma frequency is Drude's, unscreened. All electrons are taken to have one mean free path λ, which isn't calculated. Correlations that make electrons heavier are left out."], "values": {"plasma_frequency_eV": 3.14, "rms_fermi_velocity_1e5_m_per_s": 4.61, "resistivity_times_mean_free_path_1e-16_ohm_m2": 24.2, "lowest_plasma_frequency_eV": 2.44, "highest_plasma_frequency_eV": 3.59, "resistivity_times_mean_free_path_along_best_axis_1e-16_ohm_m2": 18.8, "resistivity_times_mean_free_path_along_worst_axis_1e-16_ohm_m2": 37.5}, "structure": {"cell": {"a": 17.795, "b": 4.038, "c": 8.212, "beta": 103.94}, "sites": [["Sc", "4i", 0.1659, 0, 0.1108], ["Sc", "4i", 0.1757, 0, 0.5666], ["Sc", "4i", 0.4904, 0, 0.752], ["Sn", "2a", 0, 0, 0], ["As", "4i", 0.332, 0, 0.6626], ["Te", "2c", 0, 0, 0.5], ["Te", "4i", 0.335, 0, 0.1666]], "relaxed_in": "r²SCAN", "starting_structure": "a calculated one from the Alexandria database"}, "ground_state": {"method": "r²SCAN", "program": "dft", "energy_above_hull_meV_per_atom": 45, "magnetic_order": "none"}, "notes_on_the_results": {"notes": ["The plasma frequency is 3.59 eV along b, 3.29 at 7° from [101] and 2.44 at 20° from c, with a root mean square of 3.14. On their own k-mesh, these sums have 0.43 states per eV and atom at the Fermi level.", "The resistivity times λ is 18.8 × 10⁻¹⁶ Ω m² along b, 22.6 at 10° from [101] and 37.5 at 23° from c, with a harmonic mean of 24.2."]}, "run_times": {"this_property": ["r²SCAN single point with band energies, 5 runs (12 atoms, 160 k-points): from 12 s (bands at 85 k-points) to 31 s (bands at 320 k-points) on 16 vCPUs, summing to 1.9 min.", "BoltzTraP2, band interpolation and Boltzmann transport, 3 runs (12 atoms, 6 bands): from 3 s (557 irreducible k-points) to 4 s (205 irreducible k-points) on 4 vCPUs (AMD EPYC), summing to 11 s.", "Together these used 31 vCPU-minutes."]}}